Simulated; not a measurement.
{"material": "amorphous Zr₀.₉Hf₀.₁O₂ on monolayer MoTe₂", "family": "amorphous insulators on monolayer channels", "design": {"channel": "MoTe2", "host": "Zr", "guest": "Hf", "share": 0.1, "nitrogen": 0}, "what": "one periodic stack of amorphous Zr₀.₉Hf₀.₁O₂ and monolayer MoTe₂, with two interfaces", "formula": "Hf5Mo12Zr41H8O96Te24", "method": "A stack is periodic, with one perfect trigonal prismatic sheet of 12 formula units between the two faces of a film of the insulator. The film was melted and quenched alone by the learned potential PET-MAD, with every mass set to 25 u, and four hydrogens on each face, which extra anions balance (two H₂O in an oxide). Restraints kept it within 21 Å, the anions apart, and each hydrogen on an anion near its face. That potential, with D3's dispersion, laid the sheet on the film and set the stack's height. Then r²SCAN+rVV10 relaxed its atoms for up to about eight steps at Γ, and r²SCAN at one other k-point lined up the sheet and the film's middle by the potentials at their atoms. The insulator's edges are medians over 6 cells of the glass alone, which PET-MAD quenched and r²SCAN relaxed. They are from PBE0 with 1/ε∞ of exact exchange, in one snapshot of PET-MAD's zero-point and 300 K vibrations. The sheet is cut from the 2H crystal, as r²SCAN+rVV10 relaxes that. Its edges are the free sheet's in HSE06, each moved as spin–orbit coupling moves r²SCAN's. The code is our DFT code, but for the crystal, the spin–orbit shifts and the glass's ε∞, which are VASP's.", "check_against_measurements": {"summary": "This method failed its check, against 20 barriers for holes by photoemission on MoS₂ and WS₂ of one or more layers. A change of insulator was 1.31 eV off (root mean square), where 0.5 was allowed and predicting no change gives 1.28. The values were 1.0 eV off, and the worst, one each of TiO₂ and ZnO, 2.5 eV. Three changes of channel on silica were 0.95 eV off, against 0.57. Six conduction edges by internal photoemission were from 0.4 eV too low to 1.4 eV too high. These figures are from before hydrogen was tethered to the anions in the melt. The channel's gap, which the barrier for electrons subtracts, is unchecked, as are the density, the permittivity and the bonds.", "properties": {}}, "caveats": ["The barriers rest on the dipoles of the film's faces, which the potential and the assumed amount of hydrogen set, and the standard errors leave that out. The potential feels no long-range field, and nothing keeps a film unpolarised. So a stack's barriers are for the film's middle, between faces whose own can differ by 2 eV. An insulator that is grown on a sheet may meet it quite differently, and its screening of the sheet's gap isn't included.", "A stack has a gap if r²SCAN gives it over 0.3 eV at its one k-point. The others are averaged in, and the mean is unsound if they are the majority.", "By our own rule, a cell is partly crystallised if its cations' strongest Bragg peak is over half a perfect crystal's. Glassy ones have 0.15 to 0.4 of it, and some lie between.", "The hybrid's gaps of these glasses can miss those of real films by about 2 eV either way. Silica's is 9.9 eV against a measured 8.9 (Afanas'ev and Stesmans, 2000).", "The quick quench leaves defects in some films, such as molecules of water, or silicon with under four anions."], "this_stack": {"electron_barrier_ev": 2.077, "hole_barrier_ev": 2.127, "r2scan_gap_at_one_k_point_ev": 1.496}, "mean_of_all_stacks": {"electron_barrier_ev": 1.371, "hole_barrier_ev": 2.832, "percent_with_a_gap": 100.0}, "partly_crystallised": false, "strongest_bragg_peak_of_the_cations": 0.201, "closest_pair_across_without_hydrogen": {"atoms": "Te–O", "angstrom": 3.05}, "hydrogens_on_no_anion": 0, "oxygens_with_two_or_more_hydrogens": 0, "quench_ps": 14.4, "structure_from_learned_potential": {"lattice_angstrom": [[12.271, 0.0, 0.0], [-6.135, 10.627, 0.0], [0.0, 0.0, 23.673]], "sites_fractional": [["Mo", 0.1445, 0.6645, 0.0576], ["Te", 0.8104, 0.3313, 0.9821], ["Te", 0.8117, 0.3313, 0.1344], ["Mo", 0.3089, 0.996, 0.0592], ["Te", 0.9768, 0.6637, 0.9826], ["Te", 0.9781, 0.6646, 0.1341], ["Mo", 0.1432, 0.164, 0.0583], ["Te", 0.811, 0.8291, 0.9812], ["Te", 0.8091, 0.8299, 0.1338], ["Mo", 0.3091, 0.4978, 0.0562], ["Te", 0.9775, 0.1635, 0.9813], ["Te", 0.9761, 0.1635, 0.1336], ["Mo", 0.4773, 0.8342, 0.0566], ["Te", 0.1425, 0.4969, 0.9805], ["Te", 0.1435, 0.4971, 0.1329], ["Mo", 0.4776, 0.332, 0.058], ["Te", 0.1437, 0.9969, 0.9827], ["Te", 0.1421, 0.9975, 0.1345], ["Mo", 0.645, 0.6638, 0.057], ["Te", 0.3093, 0.3299, 0.9825], ["Te", 0.3106, 0.3333, 0.1333], ["Mo", 0.8102, 0.9966, 0.0574], ["Te", 0.4785, 0.6655, 0.9808], ["Te", 0.4765, 0.6663, 0.1292], ["Mo", 0.6456, 0.1645, 0.059], ["Te", 0.3093, 0.8315, 0.9815], ["Te", 0.311, 0.8302, 0.1347], ["Mo", 0.8106, 0.4977, 0.0588], ["Te", 0.4772, 0.1605, 0.9843], ["Te", 0.4773, 0.1661, 0.1341], ["Mo", 0.9767, 0.8304, 0.0583], ["Te", 0.6451, 0.4966, 0.9821], ["Te", 0.6433, 0.4982, 0.1343], ["Mo", 0.9772, 0.3305, 0.0574], ["Te", 0.6457, 0.9996, 0.9814], ["Te", 0.6437, 0.9968, 0.1341], ["O", 0.1169, 0.5784, 0.6363], ["Zr", 0.3577, 0.6435, 0.772], ["O", 0.5081, 0.6112, 0.2588], ["O", 0.6202, 0.5816, 0.8463], ["O", 0.9388, 0.3974, 0.36], ["O", 0.0159, 0.237, 0.447], ["O", 0.0015, 0.4225, 0.8275], ["O", 0.1486, 0.4695, 0.4299], ["Zr", 0.6899, 0.9399, 0.6037], ["O", 0.1477, 0.2601, 0.6528], ["O", 0.3809, 0.0335, 0.5854], ["O", 0.4512, 0.6366, 0.4791], ["Hf", 0.0674, 0.6252, 0.5453], ["O", 0.1577, 0.6417, 0.3659], ["Zr", 0.4333, 0.1948, 0.2992], ["O", 0.9052, 0.5622, 0.5965], ["Zr", 0.0453, 0.875, 0.4508], ["Zr", 0.6486, 0.7067, 0.4703], ["O", 0.6302, 0.7738, 0.5499], ["O", 0.7303, 0.2776, 0.4566], ["O", 0.3845, 0.6971, 0.3656], ["O", 0.4735, 0.3066, 0.768], ["O", 0.0155, 0.7667, 0.5289], ["O", 0.6157, 0.3007, 0.3207], ["O", 0.3319, 0.5209, 0.8387], ["Zr", 0.4035, 0.3878, 0.4189], ["Zr", 0.8776, 0.4682, 0.7999], ["Zr", 0.6268, 0.484, 0.6029], ["O", 0.4262, 0.0405, 0.3619], ["O", 0.2453, 0.6043, 0.5246], ["O", 0.2622, 0.2959, 0.8358], ["O", 0.9324, 0.5922, 0.7278], ["O", 0.0178, 0.4263, 0.5495], ["Zr", 0.7968, 0.71, 0.8302], ["O", 0.4547, 0.3669, 0.5688], ["O", 0.0368, 0.8283, 0.7803], ["Zr", 0.3262, 0.4306, 0.2917], ["Zr", 0.1415, 0.3915, 0.5052], ["O", 0.8999, 0.5101, 0.4876], ["O", 0.8712, 0.5995, 0.845], ["O", 0.9887, 0.7394, 0.3849], ["O", 0.1249, 0.68, 0.4643], ["O", 0.7863, 0.3494, 0.727], ["O", 0.2896, 0.3609, 0.4865], ["O", 0.3234, 0.6273, 0.6842], ["O", 0.8432, 0.8937, 0.8384], ["O", 0.2046, 0.1088, 0.6163], ["O", 0.4548, 0.5212, 0.3545], ["Zr", 0.9612, 0.7847, 0.7023], ["O", 0.1441, 0.7724, 0.2747], ["O", 0.6743, 0.1142, 0.3762], ["Zr", 0.6002, 0.3138, 0.7107], ["O", 0.7843, 0.7237, 0.7481], ["O", 0.1451, 0.8054, 0.6903], ["Zr", 0.9422, 0.0673, 0.4907], ["Zr", 0.0625, 0.3208, 0.3708], ["Zr", 0.4037, 0.9088, 0.5335], ["O", 0.3861, 0.3156, 0.2644], ["O", 0.0539, 0.9879, 0.5199], ["O", 0.6508, 0.4934, 0.6886], ["O", 0.7856, 0.4844, 0.3947], ["Zr", 0.8314, 0.9414, 0.3621], ["Zr", 0.8932, 0.0216, 0.7794], ["Zr", 0.8696, 0.7825, 0.5627], ["O", 0.7669, 0.9866, 0.4448], ["Zr", 0.2758, 0.7566, 0.6539], ["O", 0.2007, 0.4395, 0.7486], ["O", 0.5871, 0.5302, 0.441], ["O", 0.6435, 0.8307, 0.6729], ["Zr", 0.2585, 0.6987, 0.2953], ["O", 0.2457, 0.0315, 0.2743], ["Zr", 0.9277, 0.4819, 0.6633], ["Zr", 0.3582, 0.0858, 0.4299], ["O", 0.9234, 0.137, 0.3377], ["O", 0.9821, 0.9988, 0.4191], ["O", 0.5472, 0.2765, 0.6333], ["Zr", 0.283, 0.6671, 0.4387], ["Zr", 0.2113, 0.8473, 0.7719], ["O", 0.0197, 0.8858, 0.6234], ["O", 0.4754, 0.304, 0.8717], ["O", 0.7961, 0.3058, 0.6211], ["Zr", 0.6736, 0.0811, 0.4658], ["O", 0.4393, 0.829, 0.2789], ["Hf", 0.2634, 0.2723, 0.5717], ["O", 0.549, 0.1394, 0.7451], ["O", 0.4076, 0.8461, 0.4576], ["O", 0.788, 0.7021, 0.6387], ["O", 0.5281, 0.5792, 0.6204], ["O", 0.4968, 0.0875, 0.4861], ["Zr", 0.1712, 0.433, 0.664], ["O", 0.2379, 0.9364, 0.4849], ["Hf", 0.6911, 0.4553, 0.4687], ["O", 0.0764, 0.2078, 0.5476], ["Zr", 0.5385, 0.7242, 0.3283], ["O", 0.7662, 0.0739, 0.756], ["O", 0.2712, 0.4495, 0.5861], ["Zr", 0.0186, 0.068, 0.6334], ["O", 0.6932, 0.3367, 0.8292], ["Zr", 0.9864, 0.5768, 0.4058], ["O", 0.5191, 0.8035, 0.7795], ["O", 0.9339, 0.8953, 0.311], ["Zr", 0.4529, 0.4459, 0.8162], ["O", 0.8415, 0.8005, 0.4767], ["O", 0.2169, 0.7993, 0.5776], ["O", 0.868, 0.1006, 0.6428], ["Zr", 0.6282, 0.6659, 0.6932], ["Zr", 0.5619, 0.9672, 0.7428], ["O", 0.673, 0.3667, 0.5452], ["O", 0.304, 0.1532, 0.5192], ["Zr", 0.4821, 0.211, 0.5496], ["O", 0.3667, 0.2238, 0.376], ["Zr", 0.7465, 0.3066, 0.3694], ["O", 0.8617, 0.955, 0.5722], ["O", 0.2335, 0.7037, 0.7944], ["O", 0.31, 0.0178, 0.8114], ["O", 0.6346, 0.0431, 0.6613], ["O", 0.9664, 0.9775, 0.7114], ["O", 0.5099, 0.3006, 0.4605], ["Hf", 0.8034, 0.1937, 0.6844], ["Zr", 0.4791, 0.1595, 0.8191], ["Zr", 0.4271, 0.6361, 0.5633], ["O", 0.2612, 0.5536, 0.2635], ["O", 0.1787, 0.9727, 0.3878], ["O", 0.8214, 0.1688, 0.5201], ["Zr", 0.8313, 0.3372, 0.5368], ["O", 0.3767, 0.8813, 0.7167], ["O", 0.669, 0.9158, 0.316], ["O", 0.4816, 0.5593, 0.7483], ["O", 0.1128, 0.3191, 0.2807], ["O", 0.597, 0.9822, 0.5412], ["Zr", 0.1352, 0.369, 0.8215], ["Hf", 0.1871, 0.9641, 0.5662], ["O", 0.7135, 0.5964, 0.5313], ["O", 0.2374, 0.3448, 0.3676], ["Zr", 0.5421, 0.0019, 0.3131], ["O", 0.5441, 0.0254, 0.8305], ["O", 0.0187, 0.1845, 0.8083], ["O", 0.6776, 0.7613, 0.3859], ["O", 0.9878, 0.3537, 0.6859], ["O", 0.5131, 0.0954, 0.2565], ["Zr", 0.0883, 0.8768, 0.3181], ["O", 0.4229, 0.7899, 0.5955], ["H", 0.9524, 0.1474, 0.299], ["H", 0.2641, 0.986, 0.2462], ["H", 0.0979, 0.3725, 0.2558], ["H", 0.4951, 0.644, 0.2238], ["H", 0.6711, 0.3791, 0.8577], ["H", 0.4251, 0.2839, 0.9055], ["H", 0.5235, 0.9618, 0.8588], ["H", 0.2334, 0.2082, 0.8299]]}, "structure_after_r2scan": {"lattice_angstrom": [[12.271, 0.0, 0.0], [-6.135, 10.627, 0.0], [0.0, 0.0, 23.673]], "sites_fractional": [["Mo", 0.1189, 0.5775, 0.056], ["Te", 0.7753, 0.244, 0.9794], ["Te", 0.7769, 0.2415, 0.1362], ["Mo", 0.2675, 0.9023, 0.057], ["Te", 0.9429, 0.5755, 0.9848], ["Te", 0.9465, 0.5781, 0.1306], ["Mo", 0.115, 0.0739, 0.0579], ["Te", 0.7762, 0.742, 0.9798], ["Te", 0.7773, 0.7454, 0.1352], ["Mo", 0.2667, 0.4009, 0.0566], ["Te", 0.9418, 0.0753, 0.9841], ["Te", 0.94, 0.0752, 0.1298], ["Mo", 0.4424, 0.7529, 0.0562], ["Te", 0.1101, 0.4098, 0.9783], ["Te", 0.1088, 0.4109, 0.1335], ["Mo", 0.4437, 0.2526, 0.0586], ["Te", 0.1083, 0.9092, 0.9788], ["Te", 0.1093, 0.9094, 0.1359], ["Mo", 0.619, 0.5776, 0.0582], ["Te", 0.2741, 0.2405, 0.9818], ["Te", 0.274, 0.2423, 0.1355], ["Mo", 0.7665, 0.9014, 0.0563], ["Te", 0.4438, 0.5764, 0.9843], ["Te", 0.4408, 0.5759, 0.1275], ["Mo", 0.6185, 0.0766, 0.0575], ["Te", 0.2763, 0.7445, 0.9782], ["Te", 0.2753, 0.7427, 0.1342], ["Mo", 0.7704, 0.4017, 0.0592], ["Te", 0.4443, 0.0794, 0.9853], ["Te", 0.4435, 0.0764, 0.1304], ["Mo", 0.944, 0.7515, 0.0574], ["Te", 0.6138, 0.4124, 0.9822], ["Te", 0.6102, 0.4108, 0.1369], ["Mo", 0.9421, 0.2506, 0.0566], ["Te", 0.6092, 0.911, 0.9784], ["Te", 0.6089, 0.9091, 0.135], ["O", 0.1257, 0.5989, 0.6356], ["Zr", 0.363, 0.6609, 0.7725], ["O", 0.5309, 0.6328, 0.2624], ["O", 0.6191, 0.5844, 0.8468], ["O", 0.9429, 0.412, 0.3573], ["O", 0.0305, 0.255, 0.4458], ["O", 0.0041, 0.4419, 0.8252], ["O", 0.1492, 0.4917, 0.4295], ["Zr", 0.6982, 0.9571, 0.6043], ["O", 0.1554, 0.2809, 0.6528], ["O", 0.3894, 0.0528, 0.5886], ["O", 0.4617, 0.658, 0.4741], ["Hf", 0.0826, 0.6455, 0.5416], ["O", 0.18, 0.6633, 0.3623], ["Zr", 0.4458, 0.2244, 0.3095], ["O", 0.9098, 0.568, 0.5907], ["Zr", 0.0564, 0.8887, 0.4519], ["Zr", 0.6609, 0.72, 0.4708], ["O", 0.6372, 0.7907, 0.5478], ["O", 0.7358, 0.304, 0.4524], ["O", 0.4221, 0.7798, 0.3563], ["O", 0.471, 0.3217, 0.7663], ["O", 0.0237, 0.7817, 0.5299], ["O", 0.5986, 0.3456, 0.3536], ["O", 0.3334, 0.5372, 0.8386], ["Zr", 0.4071, 0.4068, 0.42], ["Zr", 0.8845, 0.4921, 0.7973], ["Zr", 0.64, 0.506, 0.6011], ["O", 0.4387, 0.0695, 0.3686], ["O", 0.2575, 0.6261, 0.5209], ["O", 0.2614, 0.3106, 0.8356], ["O", 0.9366, 0.6117, 0.7247], ["O", 0.031, 0.4466, 0.5501], ["Zr", 0.7931, 0.7228, 0.8313], ["O", 0.4616, 0.3833, 0.5741], ["O", 0.0437, 0.8476, 0.7791], ["Zr", 0.3352, 0.4588, 0.292], ["Zr", 0.1477, 0.409, 0.5039], ["O", 0.9208, 0.5314, 0.4836], ["O", 0.8768, 0.6216, 0.8434], ["O", 0.0015, 0.7591, 0.3848], ["O", 0.1423, 0.7067, 0.4607], ["O", 0.7942, 0.3695, 0.7248], ["O", 0.3008, 0.3841, 0.4882], ["O", 0.3317, 0.6476, 0.685], ["O", 0.8442, 0.9077, 0.8395], ["O", 0.2105, 0.1277, 0.6191], ["O", 0.4488, 0.5549, 0.3604], ["Zr", 0.9663, 0.8025, 0.7027], ["O", 0.1364, 0.787, 0.2757], ["O", 0.6878, 0.1334, 0.3801], ["Zr", 0.6073, 0.3356, 0.7126], ["O", 0.7868, 0.7389, 0.7483], ["O", 0.1507, 0.8225, 0.6895], ["Zr", 0.9536, 0.0841, 0.4907], ["Zr", 0.0682, 0.342, 0.3703], ["Zr", 0.4144, 0.9313, 0.535], ["O", 0.4004, 0.3443, 0.2709], ["O", 0.0626, 0.0033, 0.5208], ["O", 0.6529, 0.512, 0.6881], ["O", 0.8072, 0.507, 0.3915], ["Zr", 0.8442, 0.9679, 0.3631], ["Zr", 0.8961, 0.0377, 0.781], ["Zr", 0.88, 0.8025, 0.5626], ["O", 0.7817, 0.0131, 0.4454], ["Zr", 0.2841, 0.776, 0.6539], ["O", 0.2061, 0.4574, 0.748], ["O", 0.596, 0.546, 0.435], ["O", 0.6547, 0.8472, 0.672], ["Zr", 0.2729, 0.7379, 0.2895], ["O", 0.2705, 0.053, 0.2794], ["Zr", 0.9356, 0.499, 0.6608], ["Zr", 0.364, 0.1088, 0.4346], ["O", 0.932, 0.1591, 0.3353], ["O", 0.9915, 0.015, 0.419], ["O", 0.5691, 0.2992, 0.6336], ["Zr", 0.2997, 0.6928, 0.4336], ["Zr", 0.216, 0.8637, 0.7712], ["O", 0.0261, 0.9049, 0.6242], ["O", 0.4702, 0.3079, 0.8719], ["O", 0.8074, 0.3236, 0.6191], ["Zr", 0.6859, 0.1078, 0.4675], ["O", 0.4117, 0.9041, 0.2655], ["Hf", 0.2704, 0.2927, 0.5746], ["O", 0.5547, 0.1587, 0.7445], ["O", 0.4146, 0.8671, 0.4591], ["O", 0.7949, 0.713, 0.6364], ["O", 0.538, 0.6006, 0.618], ["O", 0.5084, 0.1111, 0.4899], ["Zr", 0.1786, 0.4541, 0.6635], ["O", 0.2482, 0.9564, 0.4883], ["Hf", 0.6923, 0.462, 0.4606], ["O", 0.0857, 0.2258, 0.5472], ["Zr", 0.5551, 0.7411, 0.3329], ["O", 0.7711, 0.0916, 0.7556], ["O", 0.2793, 0.4714, 0.5857], ["Zr", 0.0252, 0.0872, 0.6349], ["O", 0.693, 0.367, 0.8212], ["Zr", 0.0016, 0.5931, 0.4023], ["O", 0.523, 0.8234, 0.7798], ["O", 0.9436, 0.9214, 0.311], ["Zr", 0.451, 0.4567, 0.8151], ["O", 0.8526, 0.8244, 0.4779], ["O", 0.2271, 0.8188, 0.5776], ["O", 0.8744, 0.1198, 0.6424], ["Zr", 0.631, 0.6793, 0.6928], ["Zr", 0.5677, 0.9879, 0.7435], ["O", 0.6801, 0.3881, 0.5418], ["O", 0.3095, 0.1709, 0.5238], ["Zr", 0.4906, 0.2314, 0.5527], ["O", 0.3531, 0.2363, 0.3809], ["Zr", 0.7424, 0.3178, 0.363], ["O", 0.8701, 0.9738, 0.5723], ["O", 0.2361, 0.7186, 0.793], ["O", 0.3124, 0.0334, 0.8108], ["O", 0.6406, 0.0593, 0.6614], ["O", 0.9692, 0.9958, 0.7121], ["O", 0.5048, 0.3157, 0.4641], ["Hf", 0.8088, 0.2124, 0.6837], ["Zr", 0.4798, 0.174, 0.8186], ["Zr", 0.435, 0.6562, 0.5601], ["O", 0.2943, 0.5968, 0.263], ["O", 0.1878, 0.9899, 0.3907], ["O", 0.8352, 0.2018, 0.5178], ["Zr", 0.8429, 0.3678, 0.5356], ["O", 0.3824, 0.9021, 0.7164], ["O", 0.6687, 0.931, 0.3148], ["O", 0.4858, 0.5773, 0.749], ["O", 0.1261, 0.3536, 0.2802], ["O", 0.6086, 0.0021, 0.5417], ["Zr", 0.1364, 0.3872, 0.8211], ["Hf", 0.1961, 0.9841, 0.5689], ["O", 0.7209, 0.6134, 0.5266], ["O", 0.2448, 0.3693, 0.367], ["Zr", 0.5453, 0.0155, 0.3196], ["O", 0.5521, 0.0474, 0.8314], ["O", 0.0209, 0.2022, 0.8085], ["O", 0.6968, 0.7852, 0.3876], ["O", 0.995, 0.3726, 0.6852], ["O", 0.5867, 0.1746, 0.2819], ["Zr", 0.0975, 0.9009, 0.3189], ["O", 0.432, 0.8072, 0.5951], ["H", 0.961, 0.1681, 0.2964], ["H", 0.2969, 0.0026, 0.2574], ["H", 0.1058, 0.4011, 0.2541], ["H", 0.5492, 0.67, 0.2252], ["H", 0.6718, 0.4128, 0.8485], ["H", 0.4057, 0.2751, 0.9008], ["H", 0.5332, 0.985, 0.8602], ["H", 0.2306, 0.223, 0.8275]]}, "definitions": "The barrier for holes is the channel's valence edge less the insulator's, and that for electrons is the insulator's conduction edge less the channel's. By our own rule, the glass's valence edge passes over one filled level for every 20 anions, which in oxides usually puts it 0.2 to 0.7 eV under the highest, and with nitrogen can put it further. Its conduction edge passes over up to as many empty levels that are spread over fewer than ten atoms.", "run_times": ["r²SCAN and HSE06 on the channel in our DFT code, 2 runs (3 to 12 atoms): 17 to 235 s each on 16 vCPUs (AMD EPYC, Intel Xeon).", "melt, quench and vibrations of the glass with PET-MAD, 6 runs (99 atoms): 2,124 to 2,845 s each on 4 vCPUs (AMD EPYC).", "r²SCAN relaxation of the glass in our DFT code, 6 runs (99 atoms): 138 to 307 s each on 16 vCPUs (AMD EPYC).", "levels of the glass in our DFT code, once with HSE06 and twice with dielectric-dependent PBE0, 6 runs (99 atoms): 221 to 571 s each on 16 vCPUs (AMD EPYC, Intel Xeon).", "melt and quench of the film with PET-MAD, 16 runs (150 atoms): 2,402 to 4,695 s each on 4 vCPUs (AMD EPYC).", "relaxation of the sheet on the film with PET-MAD and D3, 16 runs (186 atoms): 472 to 1,298 s each on 4 vCPUs (AMD EPYC).", "r²SCAN+rVV10 relaxation of the stack in our DFT code, 16 runs (186 atoms): 109 to 322 s each on 16 vCPUs (AMD EPYC, Intel Xeon)."]}